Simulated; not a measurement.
{"formula": "KNaZnP2O7", "space_group": "P2_1/c", "property": "refractive index and optical absorption", "method": {"name": "r²SCAN by independent particles, moved to HSE06's gap, without excitons, local fields, phonons or spin–orbit coupling", "program": "dft", "known_error": "In our tests on 54 crystals with direct gaps over 1.2 eV, it missed the refractive index measured below the gap by 3% on average, while Abbe numbers were about a quarter too high, and absorption near the edge was often only half the measured."}, "notes": ["The onsets share the error of HSE06's gap. In our tests on 19 crystals other than halides to which it gave over 6 eV, HSE06 missed the measured gap, mostly an edge of absorption, by 0.65 eV on average, and was usually too narrow.", "The remaining notes are on the crystal's structure and ground state.", "The gap in r²SCAN is typically 20 to 30% too narrow, by our tests."], "values": {"refractive_index_at_long_wavelengths": 1.54, "electronic_permittivity": 2.36, "refractive_index_at_589_nm": 1.55, "birefringence_at_long_wavelengths": 0.009, "birefringence_at_589_nm": 0.009, "abbe_number": 77, "onset_of_direct_absorption_at_1_per_μm_eV": 7.1, "onset_above_band_gap_eV": 0.83, "onset_of_direct_absorption_at_10_per_μm_eV": 7.89, "direct_absorption_at_589_nm_per_μm": 0, "efficiency_of_an_ideal_solar_cell_0.5_μm_thick_by_direct_absorption_percent": 0.0}, "structure": {"cell": {"a": 7.431, "b": 7.278, "c": 14.47, "beta": 120.21}, "sites": [["K", "4e", 0.0056, 0.206, 0.1018], ["Na", "4e", 0.486, 0.5247, 0.6125], ["Zn", "4e", 0.4489, 0.0198, 0.6205], ["P", "4e", 0.2254, 0.2137, 0.3993], ["P", "4e", 0.2286, 0.7179, 0.2046], ["O", "4e", 0.0089, 0.7052, 0.2028], ["O", "4e", 0.2122, 0.642, 0.6246], ["O", "4e", 0.2398, 0.0541, 0.4714], ["O", "4e", 0.2636, 0.0986, 0.9487], ["O", "4e", 0.2745, 0.5213, 0.1839], ["O", "4e", 0.3585, 0.1817, 0.3471], ["O", "4e", 0.3815, 0.7366, 0.822]], "relaxed_in": "r²SCAN", "starting_structure": "a calculated one from the Materials Project"}, "ground_state": {"method": "r²SCAN", "program": "dft", "energy_above_hull_meV_per_atom": 0, "magnetic_order": "none"}, "notes_on_the_results": {"notes": ["Every transition is moved up by 1.26 eV, which makes the least direct gap 6.38 eV, as in HSE06. The band gap in HSE06 is 6.26 eV, and without phonons nothing is absorbed between the two.", "The transition across r²SCAN's least direct gap, at Γ, is forbidden or nearly so: its Kane energy 2|p|²/m is under 0.01 eV. The first transition at that point whose mean Kane energy is 1 eV or more lies 1.05 eV higher.", "Direct absorption that is under 1 per μm, but can still matter in a thick piece, begins at the least direct gap of 6.38 eV.", "Some polarisation reaches 1 per μm at 6.85 eV, and at 7.41 eV all of them do, a spread of 0.56 eV. The first polarisation lies along b and the last at 11° from a, 90° apart.", "Up to 13 eV, the mean ε₂, smoothed by 0.1 eV, has a peak of 2.7 at 11.8 eV."]}, "run_times": {"this_property": ["HSE06 single point with band energies (48 atoms, 8 k-points, bands at 4 k-points): 60 s on 16 vCPUs (AMD EPYC).", "r²SCAN single point with independent-particle optics (48 atoms, 36 k-points, 18-point k-mesh for the optics, 308 bands, k·p interpolation between the k-points): 1.9 min on 16 vCPUs (Intel Xeon).", "r²SCAN single point with independent-particle optics (48 atoms, 36 k-points, 1 k-point for the optics, 90 empty bands): 20 s on 16 vCPUs (AMD EPYC).", "Together these used 51 vCPU-minutes."]}}